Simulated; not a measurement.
{"material": "amorphous SiO₂/largely crystalline HfO₂ with an oxide layer of 75% Ca and 25% Sr", "family": "dipole layers between amorphous silica and largely crystalline hafnia", "design": {"dopant": "Sr", "codopant": "Ca", "share": 75}, "added_cations_1e14_per_cm2": {"Ca": 5.44, "Sr": 1.81}, "method": "Learned potentials made this structure. NEP89 quenched the two films, and PET-MAD relaxed them, and then, with every mass set to 25 u, melted the middle of the stack at 5000 K, held it at 3200 K for 4.5 ps, cooled it to 1400 K in 9 ps and then to 100 K, and relaxed it. r²SCAN at 500 eV (PAW, Γ point, dipole correction) then relaxed it for up to 12 steps, towards 0.12 eV/Å. Atoms tagged 0 stayed where the potentials put them, and those tagged 2 moved as one body. The undoped stacks' and crystalline oxides' values were calculated beforehand in the DFT code, with the same PAW files. A threshold shift is the vacuum step of a blank, which is the same stack with a layer of HfO₂, less this stack's.", "check_against_measurements": "This method missed its check: for six elements, differences between mean shifts were 0.32 V off, where 0.25 was allowed and predicting no change gives 0.44. That supports a large change's direction, and not its size. The other quantities are unchecked. No measured shift was compared for Ca. Measured with Sr alone, in other stacks: the most negative of five caps of unknown dose (Kirsch et al., Applied Physics Letters, 2008), whose shifts were 0.25 to 0.6 V in size (Sivasubramani et al., VLSI Symposium 2007).", "limits": "There is no silicon channel, gate metal or fixed charge, and the layer was put at the interface by hand. The potentials have no explicit long-range electrostatics. PET-MAD's energies favour large dipoles more than r²SCAN's do, so it probably exaggerates differences between layers. The slab's free faces can set its gap. The melt's height is fixed by an assumed volume for each oxide, which the added thickness mostly repeats.", "note": "This is one small glass. Its step scatters from glass to glass by 0.6 to 1.2 V, depending on the layer, so only the mean of many is a prediction. A state's shares are as the DFT code divides it among the atoms, and another division would give other shares.", "zero_of_the_shifts": "The blank only adds HfO₂ to HfO₂, which should shift nothing, yet its vacuum step lies 0.26 ± 0.05 V from that of the stack with no layer, for an unknown cause. So the zero of these shifts is unsure by about that much, and those from the blank were mostly more negative than the measured ones.", "threshold_shift_of_all_cells_V": {"mean": -0.994, "standard_error": 0.088, "cells": 128, "mean_from_the_stack_with_no_layer": -0.729}, "r2SCAN": {"vacuum_step_hafnia_less_silica_eV": -1.328, "slab_gap_eV": 3.98, "highest_filled_state_shares": {"O": 0.95, "Si": 0.04, "Hf": 0.0, "Ca": 0.01, "Sr": 0.01}, "lowest_empty_state_shares": {"O": 0.4, "Si": 0.0, "Hf": 0.6, "Ca": 0.0, "Sr": 0.0}, "threshold_shift_V": -0.675, "largest_force_left_eV_per_angstrom": 0.102, "dopants": {"Ca": {"effective_coordination_number": 5.27, "oxygen_bond_angstrom": 2.35, "share_of_its_oxygens_on_Si": 0.68, "share_of_its_oxygens_on_Hf": 0.54}, "Sr": {"effective_coordination_number": 4.88, "oxygen_bond_angstrom": 2.464, "share_of_its_oxygens_on_Si": 0.8, "share_of_its_oxygens_on_Hf": 0.2}}, "Si_O_Si_bridges": 37, "oxygens_on_one_Si": 22, "O_O_bonds": 0}, "structure_from_the_learned_potentials": {"cell_angstrom": [10.5, 10.5, 29.0], "elements": "O O Si O Si Si Si O O O O Si O O O O O O O Si O Si O Si O Si Si O O Si O Si O O O O O Si O O Si O Si Si O O Si O O O O Si Si O O O Si O Si O O O O O O O O Si O Si Si O Hf O O Hf O Hf O O Hf O Hf O O O O O Hf Hf O O Hf O O O O Hf O O Hf O O O O O O O Hf Hf O O O O Hf O Hf O Hf Hf O O Hf Hf Hf O O Hf O O Hf O Hf O O O O Hf O Hf O O O O Ca Ca O O O Ca O O Sr Ca O Ca Sr Ca O O", "tags": "0111000110110110100101010110110110111100010001011111101100011000100111012211111112222121122112112121121111221221212222211222112122222111221121211111111111111111", "positions_angstrom": [[1.367, 3.552, 9.049], [8.835, 7.144, 11.365], [6.815, 5.095, 9.678], [6.358, 6.439, 10.585], [2.68, 0.043, 7.254], [1.785, 3.06, 7.553], [7.221, 2.867, 5.938], [10.5, 9.877, 11.925], [8.913, 0.469, 10.37], [1.906, 1.447, 7.486], [3.646, 0.352, 11.539], [3.652, 9.312, 12.096], [5.672, 4.278, 8.641], [4.466, 7.012, 17.133], [3.215, 5.748, 18.982], [3.459, 10.0, 8.6], [3.072, 4.605, 13.821], [0.466, 3.497, 6.628], [2.461, 7.602, 8.58], [0.821, 9.51, 13.295], [6.526, 1.433, 5.537], [2.908, 7.35, 16.785], [8.234, 2.994, 7.29], [7.386, 10.417, 10.413], [9.153, 5.465, 6.56], [7.311, 7.448, 11.548], [10.251, 2.674, 16.808], [6.089, 9.77, 6.771], [0.941, 1.248, 10.299], [4.529, 1.573, 10.96], [8.081, 5.749, 8.878], [10.478, 10.424, 10.419], [1.084, 0.358, 14.126], [5.876, 3.805, 6.151], [5.326, 9.822, 16.373], [8.088, 9.828, 16.423], [7.065, 9.187, 11.466], [1.912, 2.551, 10.304], [10.291, 7.312, 7.873], [7.688, 7.738, 7.348], [4.943, 3.433, 7.462], [6.541, 1.161, 15.036], [8.811, 6.591, 7.681], [9.366, 3.856, 6.408], [3.839, 0.305, 6.106], [3.903, 8.419, 10.748], [5.399, 0.698, 6.503], [2.065, 3.049, 11.891], [7.254, 4.547, 13.319], [6.802, 7.205, 13.114], [4.685, 9.379, 13.331], [7.413, 5.992, 14.102], [8.083, 3.636, 12.184], [5.242, 8.067, 8.561], [7.349, 3.972, 10.73], [9.646, 4.0, 12.35], [3.756, 8.474, 9.132], [8.5, 3.417, 5.018], [6.584, 8.789, 7.938], [3.508, 2.264, 9.896], [8.919, 6.253, 14.588], [1.533, 9.385, 6.958], [3.312, 3.668, 7.251], [7.314, 9.8, 8.987], [6.073, 0.987, 10.668], [0.505, 9.265, 9.35], [5.182, 1.82, 7.693], [6.713, 0.2, 16.271], [7.95, 2.089, 12.652], [3.271, 3.162, 13.083], [1.046, 8.33, 8.136], [2.215, 8.863, 12.673], [8.427, 9.596, 22.447], [4.929, 0.532, 23.974], [1.278, 6.667, 20.179], [1.384, 10.412, 18.594], [8.636, 1.41, 19.767], [2.83, 3.962, 15.851], [8.537, 6.712, 20.227], [10.086, 3.816, 18.086], [10.223, 2.6, 19.897], [10.174, 5.464, 22.166], [1.422, 4.345, 22.451], [3.177, 0.208, 22.163], [3.175, 5.455, 22.156], [2.312, 8.174, 18.1], [10.177, 0.213, 22.155], [6.976, 6.623, 18.255], [1.341, 5.283, 18.576], [6.676, 6.931, 23.548], [1.424, 0.53, 23.976], [2.062, 5.889, 16.579], [4.858, 10.398, 18.407], [1.422, 2.972, 23.925], [1.497, 1.472, 19.885], [3.293, 2.285, 14.479], [4.921, 2.974, 23.929], [8.469, 5.292, 18.728], [3.174, 2.93, 21.969], [1.403, 9.273, 20.286], [5.206, 5.441, 18.296], [8.424, 5.784, 23.982], [0.076, 8.361, 14.1], [10.105, 6.473, 18.151], [1.313, 4.046, 20.298], [10.436, 1.327, 17.787], [10.175, 8.187, 21.969], [6.675, 8.185, 21.965], [6.82, 7.809, 19.909], [10.176, 6.934, 23.554], [4.926, 5.782, 23.971], [5.104, 6.808, 20.04], [10.177, 2.937, 21.968], [6.914, 4.154, 18.129], [3.177, 6.929, 23.544], [3.176, 8.181, 21.96], [10.177, 1.68, 23.549], [6.677, 0.212, 22.158], [6.677, 1.678, 23.553], [3.176, 2.934, 19.767], [8.57, 9.27, 20.29], [8.427, 0.53, 23.975], [1.426, 9.595, 22.447], [3.176, 1.678, 23.553], [10.216, 7.886, 19.854], [4.832, 4.085, 20.14], [8.425, 8.226, 23.921], [3.175, 7.582, 19.95], [4.925, 8.223, 23.918], [8.428, 2.972, 23.923], [4.925, 4.34, 22.45], [6.677, 5.46, 22.159], [8.426, 4.347, 22.453], [4.432, 9.313, 20.042], [4.552, 4.19, 16.759], [6.696, 1.092, 17.694], [1.428, 8.224, 23.92], [4.927, 9.594, 22.447], [4.567, 1.545, 19.436], [8.43, 10.388, 18.506], [1.428, 5.783, 23.977], [8.662, 4.054, 20.301], [6.671, 2.933, 21.972], [2.905, 8.247, 15.481], [6.398, 0.524, 13.054], [3.153, 0.012, 15.164], [2.358, 3.502, 17.993], [4.635, 2.634, 12.234], [8.98, 2.589, 15.878], [9.549, 7.941, 15.968], [10.159, 9.247, 18.225], [3.005, 0.237, 17.538], [0.013, 6.26, 12.711], [6.626, 2.593, 19.721], [0.974, 3.058, 15.82], [10.112, 2.17, 13.762], [6.707, 3.468, 15.711], [5.161, 7.797, 15.006], [6.404, 5.947, 15.333], [6.668, 9.377, 18.726]]}, "structure_after_r2SCAN": {"cell_angstrom": [10.5, 10.5, 29.0], "elements": "O O Si O Si Si Si O O O O Si O O O O O O O Si O Si O Si O Si Si O O Si O Si O O O O O Si O O Si O Si Si O O Si O O O O Si Si O O O Si O Si O O O O O O O O Si O Si Si O Hf O O Hf O Hf O O Hf O Hf O O O O O Hf Hf O O Hf O O O O Hf O O Hf O O O O O O O Hf Hf O O O O Hf O Hf O Hf Hf O O Hf Hf Hf O O Hf O O Hf O Hf O O O O Hf O Hf O O O O Ca Ca O O O Ca O O Sr Ca O Ca Sr Ca O O", "tags": "0111000110110110100101010110110110111100010001011111101100011000100111012211111112222121122112112121121111221221212222211222112122222111221121211111111111111111", "positions_angstrom": [[1.367, 3.552, 9.049], [8.857, 7.052, 11.34], [6.827, 5.045, 9.658], [6.364, 6.359, 10.586], [2.68, 0.043, 7.254], [1.785, 3.06, 7.553], [7.221, 2.867, 5.938], [10.412, 9.951, 11.929], [8.893, 0.485, 10.323], [1.906, 1.447, 7.486], [3.663, 0.257, 11.579], [3.561, 9.195, 12.067], [5.672, 4.278, 8.641], [4.169, 6.569, 16.935], [2.896, 5.318, 18.757], [3.459, 10.0, 8.6], [2.982, 4.429, 13.787], [0.466, 3.497, 6.628], [2.461, 7.602, 8.58], [0.669, 9.325, 13.246], [6.526, 1.433, 5.537], [2.621, 6.941, 16.58], [8.234, 2.994, 7.29], [7.381, 10.396, 10.42], [9.153, 5.465, 6.56], [7.337, 7.368, 11.53], [9.962, 2.242, 16.606], [6.089, 9.77, 6.771], [0.915, 1.211, 10.22], [4.495, 1.49, 10.939], [8.081, 5.749, 8.878], [10.438, 10.418, 10.391], [0.891, 0.056, 14.246], [5.876, 3.805, 6.151], [5.032, 9.421, 16.224], [7.773, 9.498, 16.196], [7.087, 9.112, 11.438], [1.89, 2.495, 10.248], [10.291, 7.312, 7.873], [7.688, 7.738, 7.348], [4.943, 3.433, 7.462], [6.109, 0.88, 14.968], [8.811, 6.591, 7.681], [9.366, 3.856, 6.408], [3.839, 0.305, 6.106], [3.862, 8.329, 10.73], [5.399, 0.698, 6.503], [2.002, 2.995, 11.808], [7.143, 4.385, 13.147], [6.812, 7.084, 13.08], [4.57, 9.115, 13.302], [7.34, 5.777, 13.996], [7.985, 3.422, 12.085], [5.242, 8.067, 8.561], [7.352, 3.84, 10.613], [9.559, 3.699, 12.28], [3.756, 8.474, 9.132], [8.5, 3.417, 5.018], [6.584, 8.789, 7.938], [3.475, 2.15, 9.857], [8.849, 5.942, 14.491], [1.533, 9.385, 6.958], [3.312, 3.668, 7.251], [7.314, 9.8, 8.987], [6.018, 0.895, 10.634], [0.505, 9.265, 9.35], [5.182, 1.82, 7.693], [6.38, -0.149, 16.128], [7.731, 1.888, 12.567], [3.175, 3.021, 13.006], [1.046, 8.33, 8.136], [2.088, 8.807, 12.568], [8.086, 9.084, 22.236], [4.588, 0.02, 23.764], [0.961, 6.196, 19.98], [1.065, 9.943, 18.375], [8.346, 0.926, 19.547], [2.552, 3.59, 15.715], [8.217, 6.224, 20.037], [9.782, 3.355, 17.89], [9.909, 2.129, 19.688], [9.834, 4.952, 21.955], [1.082, 3.833, 22.24], [2.836, -0.304, 21.952], [2.834, 4.944, 21.946], [2.013, 7.756, 17.898], [9.836, -0.299, 21.944], [6.657, 6.149, 18.072], [1.028, 4.836, 18.386], [6.336, 6.42, 23.337], [1.084, 0.018, 23.765], [1.751, 5.5, 16.383], [4.547, 9.93, 18.266], [1.082, 2.46, 23.715], [1.176, 0.99, 19.679], [3.063, 2.03, 14.306], [4.581, 2.462, 23.718], [8.158, 4.827, 18.53], [2.834, 2.418, 21.758], [1.055, 8.8, 20.073], [4.894, 4.979, 18.116], [8.083, 5.272, 23.771], [-0.098, 8.093, 13.881], [9.798, 6.019, 17.964], [0.994, 3.568, 20.087], [10.174, 0.883, 17.548], [9.835, 7.675, 21.758], [6.335, 7.673, 21.754], [6.497, 7.32, 19.708], [9.836, 6.422, 23.343], [4.585, 5.27, 23.76], [4.779, 6.328, 19.856], [9.836, 2.425, 21.757], [6.618, 3.692, 17.912], [2.836, 6.417, 23.333], [2.835, 7.669, 21.75], [9.837, 1.168, 23.338], [6.337, -0.299, 21.947], [6.336, 1.166, 23.342], [2.852, 2.423, 19.576], [8.239, 8.778, 20.08], [8.086, 0.018, 23.764], [1.085, 9.083, 22.236], [2.836, 1.167, 23.343], [9.89, 7.406, 19.643], [4.485, 3.61, 19.919], [8.085, 7.714, 23.71], [2.855, 7.111, 19.75], [4.584, 7.712, 23.708], [8.087, 2.46, 23.712], [4.585, 3.829, 22.24], [6.336, 4.948, 21.948], [8.086, 3.835, 22.242], [4.14, 8.826, 19.884], [4.3, 3.763, 16.563], [6.371, 0.639, 17.594], [1.088, 7.712, 23.709], [4.587, 9.083, 22.236], [4.268, 1.054, 19.311], [8.094, 9.91, 18.318], [1.087, 5.271, 23.766], [8.33, 3.564, 20.088], [6.33, 2.422, 21.761], [2.652, 7.864, 15.29], [6.23, 0.236, 12.995], [3.009, -0.308, 15.066], [2.096, 3.066, 17.8], [4.571, 2.565, 12.193], [8.694, 2.157, 15.666], [9.38, 7.688, 15.781], [9.828, 8.784, 17.999], [2.716, -0.187, 17.389], [-0.02, 5.954, 12.643], [6.319, 2.141, 19.506], [0.673, 2.718, 15.637], [9.934, 1.833, 13.634], [6.462, 3.188, 15.445], [4.94, 7.426, 14.882], [6.3, 5.687, 15.198], [6.351, 8.876, 18.509]]}, "run_times": ["melt and quench of 2 cells with the learned potential PET-MAD, 64 runs (160 atoms): 1,913 to 5,039 s each on 4 vCPUs (AMD EPYC, Intel Xeon).", "r²SCAN relaxation, 128 runs (160 atoms): 140 to 830 s each on 16 vCPUs (AMD EPYC, Intel Xeon).", "HSE06 single point, 4 runs (160 atoms): 437 to 638 s each on 16 vCPUs (AMD EPYC)."]}